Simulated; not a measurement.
{"formula": "Bi2Se3", "space_group": "Pnma", "property": "spin–orbit splittings at the band edges", "method": {"name": "r²SCAN with spin–orbit coupling", "program": "dft", "known_error": "In our tests on 11 semiconductors with no atom heavier than tellurium, r²SCAN's split-off energies were typically 5% under the measured ones (in Carrier and Wei, arXiv:cond-mat/0403409), while its gaps are usually too narrow, and its spin splittings have had only one test against measurement (Sakano et al., arXiv:1205.3005)."}, "notes": ["The bands, and so the gap, were made self-consistent with spin–orbit coupling, with no atom moved.", "The crystal has an inversion, which with time reversal keeps every level twofold, so no band's spins are split.", "Coordinates of k are in the reciprocal axes of the conventional cell.", "The remaining notes are on the crystal's structure and ground state.", "A real form can lie above another if it is made at high pressure or temperature. DFT can also misrank two forms, as r²SCAN puts rutile above anatase, and hcp Co above bcc.", "Without spin–orbit coupling, the gap in r²SCAN+rVV10 of a compound of Pb, Bi or Po can be far wider than the real one, as it is in PbTe and Bi₂Te₃.", "With spin–orbit coupling a gap in r²SCAN+rVV10 is usually too narrow, so it needn't be nearer the real one than the gap without."], "caution": "The crystal's structure or ground state is in some doubt; see the notes after the results.", "structure": {"cell": {"a": 11.963, "b": 4.121, "c": 11.541}, "sites": [["Bi", "4c", 0.0147, 0.25, 0.171], ["Bi", "4c", 0.3449, 0.25, 0.9614], ["Se", "4c", 0.0534, 0.25, 0.633], ["Se", "4c", 0.2161, 0.25, 0.3027], ["Se", "4c", 0.3745, 0.25, 0.5531]], "relaxed_in": "r²SCAN+rVV10", "starting_structure": "a measured one from the Crystallography Open Database"}, "values": {"r²SCAN_gap_without_the_coupling_eV": 1.29, "r²SCAN_gap_with_the_coupling_eV": 0.79, "valence_top_at": "near k = (0, 0, 0.21)", "conduction_bottom_at": "near k = (0, 0, 0.21)", "valence_spin_splitting_meV": 0, "valence_spin_splitting_coefficient_α_eV_Å": 0, "conduction_spin_splitting_meV": 0, "conduction_spin_splitting_coefficient_α_eV_Å": 0}, "measured": ["Measured on Bi2Se3 (rhombohedral, R-3m): band gap 0.3 eV (single crystal).", "Measured on Bi2Se3 (phase not stated): band gap 0.3 eV (bulk, approximate).", "Measured on Bi2Se3 (tetradymite, R-3m): band gap 0.27 eV (298 K)."], "ground_state": {"method": "r²SCAN+rVV10", "program": "dft", "energy_above_hull_meV_per_atom": 11, "magnetic_order": "none"}, "notes_on_the_results": {"notes": ["Without the coupling, neither edge is a threefold level that lies clear of the other bands, so no split-off energy is given.", "The remaining notes are on the crystal's structure and ground state.", "The crystal lies 11 meV per atom above another structure of this formula, a measured one (COD 9011965) in space group R-3m.", "The ground state's band edges weren't searched for again with spin–orbit coupling, so its gap with that may be too wide."]}, "run_times": {"this_property": ["r²SCAN single point (20 atoms, 20 k-points): 21 s on 4 vCPUs (AMD EPYC).", "r²SCAN single point (20 atoms, 84 k-points): 16 s on 16 vCPUs (AMD EPYC).", "r²SCAN single point with band energies, 4 runs (20 atoms, 20 k-points): from 13 s (bands at 22 k-points) to 20 s (bands at 55 k-points) on 16 vCPUs (AMD EPYC), summing to 68 s.", "r²SCAN+SOC single point with band energies (20 atoms, 20 k-points, with a search for the band edges over many further k-points): 47 s on 16 vCPUs (AMD EPYC).", "Together these used 36 vCPU-minutes."]}}